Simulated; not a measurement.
{"material": "amorphous Nb₇₆Hf₂₄ oxide", "nominal_atomic_percent": {"Hf": 7.1, "Nb": 22.49, "O": 70.41}, "how_its_cells_were_made": "The learned potential PET-MAD-S 1.6 cooled 6 melts of about 98 atoms (starting temperature 3500 to 4000 K) at 78 to 89 K/ps, with its pressure corrected to DFT's, to 45% of their starting temperature, and then to 300 K in a few ps. VASP, in r²SCAN+rVV10 without spin, then relaxed each glass's atoms and volume at 0 K. Springs kept the hot anions from pairing. So fast a quench leaves more disorder than a real glass has, and the composition may really crystallise or unmix.", "cell": "Number 1 of 6. One cell's values scatter about the glass's.", "atoms_in_the_cell": {"Hf": 7, "Nb": 22, "O": 69}, "structure": {"method": "A learned potential's quench, last relaxed in r²SCAN+rVV10 by our DFT code.", "cubic_cell_side_angstrom": 11.167, "positions_angstrom": {"Hf": [[6.33, 1.2, 0.98], [5.5, 10.62, 7.24], [5.18, 4.11, 10.08], [11.02, 7.14, 6.7], [6.62, 8.94, 10.44], [3.66, 10.62, 11.12], [2.88, 0.86, 2.93]], "Nb": [[10.95, 9.85, 3.92], [8.77, 11.02, 8.13], [2.62, 4.91, 1.97], [1.82, 2.22, 0.29], [8.22, 6.16, 10.88], [5.57, 10.0, 3.79], [6.95, 7.17, 2.45], [3.88, 2.57, 5.53], [2.2, 8.61, 2.29], [3.11, 7.33, 10.45], [0.35, 9.17, 10.04], [5.5, 3.88, 3.17], [2.63, 6.1, 4.91], [9.81, 0.8, 10.81], [2.34, 9.06, 7.4], [9.6, 8.75, 1.38], [3.52, 1.78, 8.71], [0.64, 1.06, 6.14], [0.42, 5.15, 10.01], [1.12, 4.07, 7.1], [5.13, 7.17, 7.54], [8.12, 8.13, 5.72]], "O": [[5.77, 10.66, 11.1], [4.43, 0.12, 8.95], [4.53, 4.3, 1.53], [8.63, 9.41, 7.02], [10.29, 0.56, 7.03], [2.13, 2.1, 7.37], [7.88, 7.38, 9.61], [0.24, 8.41, 8.19], [1.73, 0.57, 1.25], [0.18, 8.36, 2.51], [10.23, 7.95, 10.86], [3.9, 5.72, 10.48], [4.04, 6.45, 6.07], [1.4, 4.47, 0.37], [1.63, 10.67, 6.7], [7.17, 0.51, 7.53], [1.18, 3.69, 9.04], [10.56, 10.23, 0.48], [6.46, 7.17, 0.59], [3.34, 2.98, 10.36], [4.07, 10.9, 4.21], [0.87, 5.58, 5.76], [2.22, 9.51, 9.28], [2.36, 0.85, 10.09], [8.19, 10.16, 9.71], [9.12, 6.69, 6.27], [1.44, 5.37, 3.25], [2.73, 6.82, 1.31], [6.45, 9.93, 5.47], [5.6, 5.77, 8.52], [9.1, 1.49, 9.26], [2.26, 2.87, 2.05], [1.22, 6.86, 10.1], [6.63, 2.72, 2.4], [7.85, 9.15, 1.04], [3.65, 9.75, 1.9], [5.89, 8.88, 8.43], [1.72, 7.82, 6.12], [4.47, 1.15, 6.63], [10.44, 8.69, 5.28], [4.04, 9.24, 6.69], [11.1, 2.15, 11.16], [2.78, 4.15, 6.05], [2.77, 7.66, 3.8], [4.67, 3.19, 8.31], [1.83, 8.99, 0.33], [1.65, 10.18, 3.42], [5.96, 2.41, 10.67], [9.81, 5.08, 10.48], [10.75, 10.71, 9.32], [0.07, 5.57, 8.05], [7.02, 4.82, 10.71], [4.44, 8.64, 10.7], [11.01, 0.49, 4.54], [9.51, 10.13, 2.85], [4.23, 2.31, 3.62], [8.08, 8.06, 3.79], [6.53, 7.34, 6.2], [5.51, 8.19, 3.06], [11.13, 2.97, 6.29], [6.64, 5.5, 3.14], [3.35, 7.4, 8.44], [3.78, 5.13, 3.68], [5.39, 3.64, 5.19], [8.39, 1.01, 0.74], [4.21, 1.01, 1.23], [8.81, 6.79, 1.54], [6.48, 11.08, 2.71], [2.18, 1.66, 4.78]]}}, "density": {"method": "The volume that VASP's r²SCAN+rVV10 gave after the learned potential's quench.", "known_error": "It was 4% from the measured density (root mean square) in 45 oxide glasses and dense films.", "g_per_cm3": 5.24}, "thermal_conductivity": {"method": "Calculated by the harmonic theory of Allen and Feldman, in r²SCAN+rVV10 without spin, by our plane-wave PAW DFT code. That relaxed the cell's atoms again at its volume, to 0.003 eV/Å, and found its force constants by perturbation theory, at 500 eV and Γ. They were interpolated to 4×4×4 wavevectors, with the long-ranged forces of the Born charges. A mode's diffusivity sums its couplings to the others by the heat flux, and we gave that sum's delta function a Gaussian's standard deviation of 1.1 meV, which is four spacings of the lower half of the modes. The modes have Bose–Einstein statistics, and the structure is frozen at every temperature. Anharmonicity, the long free paths of sound waves, any electrons' heat and a film's interfaces are left out.", "known_error": "It usually reads low, and it failed its check on films. For about 55 bulk oxide glasses at room temperature, it gave a median 0.8 of the measured value, and 0.65 to 1.1 for eight in ten. About a quarter of those were measured as diffusivities, which we multiplied by our own heat capacities. For 19 oxide and nitride films the median was 0.8 too, but that range was 0.5 to 1.6, and it predicted the changes between one laboratory's films no better than assuming none. In–Zn and In–Ga–Zn oxides read 0.45 to 0.75, and no oxide of Hf or Zr could be checked. Other temperatures are nearly unchecked, and the cold values can be much lower still, as Si₃N₄'s was at 100 K.", "at_300_k_w_per_m_k": 0.729, "along_x_y_and_z_at_300_k_w_per_m_k": [0.644, 0.729, 0.812], "by_temperature_w_per_m_k": {"100 K": 0.363, "150 K": 0.503, "200 K": 0.603, "250 K": 0.675, "300 K": 0.729, "400 K": 0.798, "500 K": 0.838, "600 K": 0.863}}, "dielectric_response": {"method": "Perturbation theory in r²SCAN+rVV10 by our DFT code, on a shifted 2×2×2 mesh, with the ions' part from the harmonic modes at Γ. One soft mode can dominate that part in a cell.", "known_error": "These weren't themselves checked against measurements. In 356 oxide cells both constants were a median 2% above those of a method in VASP, whose static constant erred by about 25% against measured oxides. That one was 1.6 to 1.8 times too high for five of nine films with much La or Zr, and only 0.4 to 0.6 of the four highest measured constants, those of Nb₂O₅, SrTa₂O₆, LaLuO₃ and a bismuth borate.", "electronic_dielectric_constant": 4.39, "static_dielectric_constant": 21.9, "mean_born_charges_e": {"Hf": 5.65, "Nb": 5.89, "O": -2.45}}, "run_times": ["r²SCAN+rVV10 relaxation, perturbation theory with a field and Allen–Feldman sums in our DFT code (98 atoms): 578 s on 16 vCPUs (AMD EPYC)."]}